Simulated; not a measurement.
{"material": "Si₀.₇₈₁₂₅Ge₀.₂₁₈₇₅/Si₀.₉₆₈₇₅Ge₀.₀₃₁₂₅ on Si(001)", "family": "junctions of silicon, germanium and tin", "design": {"substrate": "Si", "face": "001", "first": "Si0.78125Ge0.21875", "second": "Si0.96875Ge0.03125"}, "junction": "Si₀.₇₈₁₂₅Ge₀.₂₁₈₇₅/Si₀.₉₆₈₇₅Ge₀.₀₃₁₂₅ on Si(001)", "substrate": "Si", "face": "001", "method": "VASP. Each layer is strained to the substrate's lattice and relaxed in r²SCAN+rVV10. Its band edges are HSE06's, plus the shift that spin–orbit coupling gives the valence edge in r²SCAN. A superlattice of the two, relaxed in r²SCAN, lines them up. An alloy's conduction edge is the centre of its lowest unfolded valley. Its valence edge comes from the centre of its cell's three top levels, split again by the standard three-band formula, with its parents' calculated splitting under this strain and the cell's own strength of spin–orbit coupling.", "check_against_measurements": {"summary": "Against 19 measured junctions on (001), the barrier for holes missed by 0.10 eV on average, which passed narrowly. Most were measured by only one laboratory each, 17 have pure silicon as one side, and only three differ in tin, by up to 10%. The four barriers for electrons all join silicon to alloys with at most 35% germanium, so those in germanium-rich or tin alloys are unchecked, as are junctions of germanium with its tin alloys, the (110) face and the gaps.", "properties": {"barrier for holes": {"bar": "met", "least_change_taken_as_resolved": "0.2 eV"}, "barrier for electrons": {"bar": "missed, with only four measured junctions against the six needed, though those were 0.05 eV off on average", "least_change_taken_as_resolved": "0.2 eV"}}}, "limits": "The atoms are at rest and the interfaces abrupt. Each layer is taken as coherent and uniform, whether or not it could be grown so. This method's gaps are mostly too small, by up to about 0.3 eV in cubic III–V compounds, 0.5 in cubic II–VI ones and 0.9 in ZnO, so it can close a narrow gap that is really open. Against the centre of the top levels in cells of 256 atoms, in r²SCAN without spin–orbit coupling, an alloy's valence edge was mostly within 0.04 eV, but up to 0.12 too low in alloys of very unlike anions, whose highest, partly localised level lay up to 0.18 above it. The small cell also mixes the valleys, so the conduction edge can lie 0.3 eV above the cell's lowest level, and is then uncertain by about 0.1.", "definition": "A barrier is the step in energy that a carrier meets in passing from the first layer into the second, as the mean of the superlattice's two interfaces. For electrons it is the second layer's conduction edge less the first's, and for holes the first layer's valence edge less the second's.", "barriers_eV": {"HSE06": {"electrons": -0.056, "holes": 0.18}, "HSE06 with spin–orbit coupling": {"electrons": -0.056, "holes": 0.197}}, "alignment_as_calculated": "of type II, with electrons in the second layer and holes in the first, whose edges lie 0.90 eV apart, though its smaller barrier is near enough to zero for the method's error to change the type", "first_layer": {"material": "Si0.78125Ge0.21875", "cell": "one special quasirandom structure of 32 atoms", "unstrained_a_by_Vegards_law_A": 5.48, "mean_strain_in_plane_percent": -0.88, "strain_along_growth_axis_percent": 0.46, "mean_tensile_stress_in_plane_GPa": -1.4, "mean_bond_lengths_A": {"Ge–Ge": 2.423, "Si–Ge": 2.381, "Si–Si": 2.348}, "band_gap_eV": {"HSE06": 0.992, "HSE06 with spin–orbit coupling": 0.956}, "HSE06_valleys_above_conduction_edge_eV": {"Δ": [0.0, 0.0, 0.11], "X": [0.1, 0.13, 0.2], "L": [0.89, 0.89, 0.89, 0.9], "Γ": [2.12]}, "splitting_of_top_two_valence_bands_from_its_parents_under_this_strain_eV": 0.049, "small_cells_own_highest_level_above_the_valence_edge_eV": -0.003, "structure_before_relaxing": {"cell_A": [[7.682, 0.0, 0.0], [0.0, 7.682, 0.0], [0.0, 0.0, 11.051]], "symbols": ["Si", "Si", "Si", "Si", "Si", "Si", "Si", "Si", "Si", "Si", "Ge", "Si", "Si", "Si", "Ge", "Si", "Si", "Si", "Si", "Si", "Si", "Si", "Si", "Ge", "Ge", "Si", "Si", "Si", "Ge", "Ge", "Ge", "Si"], "positions_A": [[0.0, 0.0, 0.691], [1.92, 0.0, 2.072], [1.92, 1.92, 3.453], [0.0, 1.92, 4.835], [0.0, 0.0, 6.216], [1.92, 0.0, 7.598], [1.92, 1.92, 8.979], [0.0, 1.92, 10.36], [0.0, 3.841, 0.691], [1.92, 3.841, 2.072], [1.92, 5.762, 3.453], [0.0, 5.762, 4.835], [0.0, 3.841, 6.216], [1.92, 3.841, 7.598], [1.92, 5.762, 8.979], [0.0, 5.762, 10.36], [3.841, 0.0, 0.691], [5.762, 0.0, 2.072], [5.762, 1.92, 3.453], [3.841, 1.92, 4.835], [3.841, 0.0, 6.216], [5.762, 0.0, 7.598], [5.762, 1.92, 8.979], [3.841, 1.92, 10.36], [3.841, 3.841, 0.691], [5.762, 3.841, 2.072], [5.762, 5.762, 3.453], [3.841, 5.762, 4.835], [3.841, 3.841, 6.216], [5.762, 3.841, 7.598], [5.762, 5.762, 8.979], [3.841, 5.762, 10.36]]}, "structure_after_relaxing": {"cell_A": [[7.682, 0.0, 0.0], [0.0, 7.682, 0.0], [0.0, 0.0, 11.011]], "symbols": ["Si", "Si", "Si", "Si", "Si", "Si", "Si", "Si", "Si", "Si", "Ge", "Si", "Si", "Si", "Ge", "Si", "Si", "Si", "Si", "Si", "Si", "Si", "Si", "Ge", "Ge", "Si", "Si", "Si", "Ge", "Ge", "Ge", "Si"], "positions_A": [[0.0, 0.01, 0.698], [1.913, 0.023, 2.05], [1.914, 1.909, 3.435], [0.003, 1.913, 4.807], [-0.003, 0.007, 6.183], [1.913, 0.02, 7.54], [1.888, 1.913, 8.923], [0.0, 1.912, 10.326], [-0.004, 3.83, 0.694], [1.893, 3.816, 2.075], [1.911, 5.771, 3.441], [-0.019, 5.769, 4.837], [0.021, 3.836, 6.164], [1.893, 3.822, 7.564], [1.913, 5.768, 8.947], [0.004, 5.768, 10.373], [3.84, -0.013, 0.718], [5.769, 0.0, 2.07], [5.769, 1.913, 3.441], [3.839, 1.894, 4.781], [3.844, 0.011, 6.187], [5.769, 0.025, 7.545], [5.792, 1.89, 8.945], [3.84, 1.89, 10.298], [3.844, 3.853, 0.714], [5.789, 3.84, 2.095], [5.773, 5.768, 3.447], [3.862, 5.789, 4.812], [3.82, 3.832, 6.168], [5.79, 3.819, 7.572], [5.768, 5.797, 8.971], [3.835, 5.787, 10.349]]}}, "second_layer": {"material": "Si0.96875Ge0.03125", "cell": "one special quasirandom structure of 32 atoms", "unstrained_a_by_Vegards_law_A": 5.439, "mean_strain_in_plane_percent": -0.13, "strain_along_growth_axis_percent": 0.04, "mean_tensile_stress_in_plane_GPa": -0.2, "mean_bond_lengths_A": {"Si–Ge": 2.384, "Si–Si": 2.351}, "band_gap_eV": {"HSE06": 1.116, "HSE06 with spin–orbit coupling": 1.097}, "HSE06_valleys_above_conduction_edge_eV": {"Δ": [0.0, 0.0, 0.01], "X": [0.12, 0.12, 0.14], "L": [1.07, 1.07, 1.07, 1.07], "Γ": [2.16]}, "splitting_of_top_two_valence_bands_from_its_parents_under_this_strain_eV": 0.011, "small_cells_own_highest_level_above_the_valence_edge_eV": -0.001, "structure_before_relaxing": {"cell_A": [[7.682, 0.0, 0.0], [0.0, 7.682, 0.0], [0.0, 0.0, 10.891]], "symbols": ["Si", "Si", "Si", "Si", "Si", "Si", "Si", "Si", "Si", "Si", "Si", "Si", "Si", "Si", "Si", "Si", "Si", "Si", "Si", "Si", "Si", "Si", "Si", "Si", "Si", "Si", "Si", "Si", "Si", "Ge", "Si", "Si"], "positions_A": [[0.0, 0.0, 0.681], [1.92, 0.0, 2.042], [1.92, 1.92, 3.403], [0.0, 1.92, 4.765], [0.0, 0.0, 6.126], [1.92, 0.0, 7.488], [1.92, 1.92, 8.849], [0.0, 1.92, 10.21], [0.0, 3.841, 0.681], [1.92, 3.841, 2.042], [1.92, 5.762, 3.403], [0.0, 5.762, 4.765], [0.0, 3.841, 6.126], [1.92, 3.841, 7.488], [1.92, 5.762, 8.849], [0.0, 5.762, 10.21], [3.841, 0.0, 0.681], [5.762, 0.0, 2.042], [5.762, 1.92, 3.403], [3.841, 1.92, 4.765], [3.841, 0.0, 6.126], [5.762, 0.0, 7.488], [5.762, 1.92, 8.849], [3.841, 1.92, 10.21], [3.841, 3.841, 0.681], [5.762, 3.841, 2.042], [5.762, 5.762, 3.403], [3.841, 5.762, 4.765], [3.841, 3.841, 6.126], [5.762, 3.841, 7.488], [5.762, 5.762, 8.849], [3.841, 5.762, 10.21]]}, "structure_after_relaxing": {"cell_A": [[7.682, 0.0, 0.0], [0.0, 7.682, 0.0], [0.0, 0.0, 10.882]], "symbols": ["Si", "Si", "Si", "Si", "Si", "Si", "Si", "Si", "Si", "Si", "Si", "Si", "Si", "Si", "Si", "Si", "Si", "Si", "Si", "Si", "Si", "Si", "Si", "Si", "Si", "Si", "Si", "Si", "Si", "Ge", "Si", "Si"], "positions_A": [[0.003, 0.0, 0.685], [1.92, 0.0, 2.04], [1.92, 1.917, 3.396], [0.004, 1.917, 4.756], [0.001, -0.0, 6.122], [1.92, 0.0, 7.482], [1.92, 1.92, 8.841], [0.004, 1.917, 10.207], [-0.0, 3.841, 0.68], [1.92, 3.841, 2.04], [1.92, 5.765, 3.396], [0.004, 5.765, 4.756], [0.024, 3.841, 6.102], [1.92, 3.841, 7.481], [1.92, 5.762, 8.841], [0.004, 5.765, 10.207], [3.838, 0.0, 0.685], [5.762, 0.0, 2.041], [5.762, 1.921, 3.401], [3.837, 1.917, 4.756], [3.84, -0.0, 6.122], [5.762, -0.0, 7.483], [5.762, 1.897, 8.862], [3.837, 1.917, 10.207], [3.841, 3.841, 0.68], [5.762, 3.841, 2.04], [5.762, 5.761, 3.401], [3.837, 5.765, 4.756], [3.817, 3.841, 6.102], [5.762, 3.841, 7.482], [5.762, 5.785, 8.862], [3.837, 5.765, 10.207]]}}, "superlattice_before_relaxing": {"cell_A": [[7.682, 0.0, 0.0], [0.0, 7.682, 0.0], [0.0, 0.0, 32.839]], "symbols": ["Si", "Si", "Si", "Si", "Si", "Si", "Si", "Si", "Si", "Si", "Ge", "Si", "Si", "Si", "Ge", "Si", "Si", "Si", "Si", "Si", "Si", "Si", "Si", "Ge", "Ge", "Si", "Si", "Si", "Ge", "Ge", "Ge", "Si", "Si", "Si", "Si", "Si", "Si", "Si", "Ge", "Si", "Si", "Si", "Si", "Si", "Ge", "Si", "Si", "Si", "Si", "Si", "Si", "Si", "Si", "Si", "Si", "Si", "Si", "Si", "Si", "Si", "Si", "Si", "Si", "Si", "Si", "Si", "Si", "Si", "Si", "Si", "Si", "Si", "Si", "Si", "Si", "Si", "Si", "Ge", "Si", "Si", "Si", "Si", "Si", "Si", "Si", "Si", "Si", "Si", "Si", "Si", "Si", "Si", "Si", "Si", "Si", "Si"], "positions_A": [[0.0, 0.01, 0.698], [1.913, 0.023, 2.05], [1.914, 1.909, 3.435], [0.003, 1.913, 4.807], [7.679, 0.007, 6.183], [1.913, 0.02, 7.54], [1.888, 1.913, 8.923], [0.0, 1.912, 10.326], [7.678, 3.83, 0.694], [1.893, 3.816, 2.075], [1.911, 5.771, 3.441], [7.663, 5.769, 4.837], [0.021, 3.836, 6.164], [1.893, 3.822, 7.564], [1.913, 5.768, 8.947], [0.004, 5.768, 10.373], [3.84, 7.669, 0.718], [5.769, 0.0, 2.07], [5.769, 1.913, 3.441], [3.839, 1.894, 4.781], [3.844, 0.011, 6.187], [5.769, 0.025, 7.545], [5.792, 1.89, 8.945], [3.84, 1.89, 10.298], [3.844, 3.853, 0.714], [5.789, 3.84, 2.095], [5.773, 5.768, 3.447], [3.862, 5.789, 4.812], [3.82, 3.832, 6.168], [5.79, 3.819, 7.572], [5.768, 5.797, 8.971], [3.835, 5.787, 10.349], [0.0, 0.01, 11.709], [1.913, 0.023, 13.06], [1.914, 1.909, 14.446], [0.003, 1.913, 15.818], [7.678, 3.83, 11.705], [1.893, 3.816, 13.085], [1.911, 5.771, 14.451], [7.663, 5.769, 15.847], [3.84, 7.669, 11.728], [5.769, 0.0, 13.08], [5.769, 1.913, 14.451], [3.839, 1.894, 15.792], [3.844, 3.853, 11.725], [5.789, 3.84, 13.106], [5.773, 5.768, 14.457], [3.862, 5.789, 15.823], [0.003, 0.0, 17.201], [1.92, 0.0, 18.556], [1.92, 1.917, 19.911], [0.004, 1.917, 21.272], [0.001, 0.0, 22.638], [1.92, 0.0, 23.997], [1.92, 1.92, 25.357], [0.004, 1.917, 26.723], [7.682, 3.841, 17.196], [1.92, 3.841, 18.556], [1.92, 5.765, 19.911], [0.004, 5.765, 21.272], [0.024, 3.841, 22.618], [1.92, 3.841, 23.997], [1.92, 5.762, 25.357], [0.004, 5.765, 26.723], [3.838, 0.0, 17.201], [5.762, 0.0, 18.557], [5.762, 1.921, 19.917], [3.837, 1.917, 21.272], [3.84, 0.0, 22.638], [5.762, 7.682, 23.998], [5.762, 1.897, 25.377], [3.837, 1.917, 26.723], [3.841, 3.841, 17.196], [5.762, 3.841, 18.556], [5.762, 5.761, 19.917], [3.837, 5.765, 21.272], [3.817, 3.841, 22.618], [5.762, 3.841, 23.997], [5.762, 5.785, 25.377], [3.837, 5.765, 26.723], [0.003, 0.0, 28.084], [1.92, 0.0, 29.439], [1.92, 1.917, 30.794], [0.004, 1.917, 32.154], [7.682, 3.841, 28.078], [1.92, 3.841, 29.438], [1.92, 5.765, 30.794], [0.004, 5.765, 32.154], [3.838, 0.0, 28.084], [5.762, 0.0, 29.439], [5.762, 1.921, 30.799], [3.837, 1.917, 32.154], [3.841, 3.841, 28.078], [5.762, 3.841, 29.439], [5.762, 5.761, 30.799], [3.837, 5.765, 32.154]]}, "superlattice_after_relaxing": {"cell_A": [[7.682, 0.0, 0.0], [0.0, 7.682, 0.0], [0.0, 0.0, 32.839]], "symbols": ["Si", "Si", "Si", "Si", "Si", "Si", "Si", "Si", "Si", "Si", "Ge", "Si", "Si", "Si", "Ge", "Si", "Si", "Si", "Si", "Si", "Si", "Si", "Si", "Ge", "Ge", "Si", "Si", "Si", "Ge", "Ge", "Ge", "Si", "Si", "Si", "Si", "Si", "Si", "Si", "Ge", "Si", "Si", "Si", "Si", "Si", "Ge", "Si", "Si", "Si", "Si", "Si", "Si", "Si", "Si", "Si", "Si", "Si", "Si", "Si", "Si", "Si", "Si", "Si", "Si", "Si", "Si", "Si", "Si", "Si", "Si", "Si", "Si", "Si", "Si", "Si", "Si", "Si", "Si", "Ge", "Si", "Si", "Si", "Si", "Si", "Si", "Si", "Si", "Si", "Si", "Si", "Si", "Si", "Si", "Si", "Si", "Si", "Si"], "positions_A": [[-0.007, 0.003, 0.683], [1.916, 0.022, 2.027], [1.914, 1.906, 3.422], [0.004, 1.913, 4.799], [7.68, 0.007, 6.178], [1.913, 0.02, 7.537], [1.887, 1.912, 8.923], [0.001, 1.91, 10.33], [7.677, 3.837, 0.698], [1.896, 3.819, 2.068], [1.914, 5.775, 3.432], [7.664, 5.77, 4.829], [0.022, 3.836, 6.158], [1.892, 3.821, 7.562], [1.912, 5.769, 8.948], [0.006, 5.77, 10.379], [3.848, 7.685, 0.691], [5.767, -0.001, 2.059], [5.769, 1.912, 3.432], [3.838, 1.892, 4.774], [3.844, 0.012, 6.185], [5.77, 0.025, 7.543], [5.794, 1.889, 8.946], [3.839, 1.888, 10.3], [3.846, 3.839, 0.699], [5.786, 3.842, 2.091], [5.77, 5.77, 3.442], [3.862, 5.791, 4.809], [3.819, 3.831, 6.163], [5.792, 3.818, 7.57], [5.769, 5.798, 8.973], [3.835, 5.789, 10.353], [0.002, 0.011, 11.721], [1.915, 0.025, 13.08], [1.916, 1.918, 14.466], [-0.003, 1.916, 15.828], [7.678, 3.829, 11.708], [1.892, 3.814, 13.09], [1.912, 5.762, 14.464], [7.656, 5.765, 15.853], [3.838, 7.67, 11.736], [5.767, 0.001, 13.09], [5.765, 1.916, 14.461], [3.843, 1.921, 15.818], [3.844, 3.852, 11.728], [5.79, 3.838, 13.109], [5.771, 5.764, 14.461], [3.867, 5.76, 15.835], [-0.007, 0.004, 17.197], [1.923, 0.0, 18.537], [1.922, 1.916, 19.901], [0.006, 1.916, 21.267], [0.001, -0.0, 22.636], [1.92, -0.0, 23.997], [1.921, 1.92, 25.358], [0.004, 1.918, 26.726], [7.677, 3.836, 17.192], [1.923, 3.84, 18.543], [1.921, 5.766, 19.9], [0.004, 5.766, 21.265], [0.025, 3.842, 22.613], [1.92, 3.842, 23.996], [1.921, 5.762, 25.358], [0.005, 5.765, 26.725], [3.847, 0.003, 17.183], [5.758, 0.005, 18.556], [5.76, 1.921, 19.919], [3.835, 1.917, 21.27], [3.839, -0.001, 22.636], [5.761, 7.682, 23.998], [5.761, 1.897, 25.379], [3.836, 1.917, 26.727], [3.846, 3.838, 17.187], [5.759, 3.835, 18.553], [5.76, 5.761, 19.91], [3.836, 5.765, 21.267], [3.816, 3.842, 22.615], [5.761, 3.841, 23.996], [5.761, 5.786, 25.379], [3.836, 5.766, 26.727], [0.006, -0.001, 28.086], [1.917, 0.0, 29.452], [1.918, 1.92, 30.81], [-0.007, 1.923, 32.167], [7.683, 3.842, 28.083], [1.92, 3.841, 29.447], [1.917, 5.762, 30.81], [-0.002, 5.759, 32.174], [3.835, -0.0, 28.091], [5.765, -0.001, 29.44], [5.764, 1.918, 30.796], [3.848, 1.899, 32.15], [3.84, 3.842, 28.084], [5.761, 3.843, 29.443], [5.765, 5.764, 30.805], [3.843, 5.784, 32.156]]}, "run_times": ["r²SCAN+rVV10 relaxation of a strained layer in VASP, 2 runs (32 atoms): 702 to 1,111 s each on 16 vCPUs (AMD EPYC, Intel Xeon).", "r²SCAN and HSE06 levels of a strained layer in VASP, 2 runs (32 atoms): 730 to 829 s each on 16 vCPUs (AMD EPYC).", "r²SCAN levels of a strained layer, without and with spin–orbit coupling, in VASP, 2 runs (32 atoms): 353 to 376 s each on 16 vCPUs (AMD EPYC, Intel Xeon).", "r²SCAN relaxation of the superlattice in VASP (96 atoms): 1,401 s on 60 vCPUs (AMD EPYC)."]}